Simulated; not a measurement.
{"case": "O as an interstitial at the interface of GaAs on Ge(001)", "method": "The results below are calculated by density functional theory, and not measured. Each follows the name of its functional. The learned potential PET-MAD relaxed 136 starting structures. From its lowest, the roomiest holes and displacements of the best, r²SCAN in our DFT code (PAW, 500 eV, Gaussian smearing of 0.1 eV) relaxed 38 to 0.02 eV/Å on a shifted 3×3 k-mesh, and gave the listed sites' values on 7×7. The cell keeps the clean superlattice's size. HSE06, also in our DFT code, ran on the whole cell at r²SCAN's structures. Its value is its difference from r²SCAN on 2×2, added to r²SCAN's. Taking that on 2×2 with another shift instead moves the energies and shifts that are given by up to 0.01 eV. Band edges are the bulk crystal's in the same functional, placed in the cell by the potential at its atoms. For the lower density, only each region's lowest site, and any undistorted rival of a distorted one, were relaxed again by r²SCAN in a wider cell, with spin where they had it and values on 4×4. The meshes leave a change of under about 0.03 eV between the densities unresolved. A site has spin only where a moment is given. Nothing has spin–orbit coupling.", "check_against_measurements": "Eight partition energies, of B, P and As between Si or Ge and SiGe and of Be and Zn at junctions on GaAs and InP, were compared with values worked out from measured concentrations, after scaling to the measured alloy where that differed. r²SCAN had the preferred side right in all eight and missed them by 0.05 eV (root mean square), and HSE06 by 0.07 eV, against 0.12 eV for guessing no preference. Arsenic was tested only against Ge, and the values on Si are means over two ordered alloys, of which that with 25% Ge gave P no preference. No measurement tested the segregation energies to the interface itself, the shifts, the offsets, any interstitial, any other dopant or host, or any other sort of junction.", "numerical_checks": "In 13 cases at such junctions, r²SCAN single points in VASP came within 0.02 eV of our DFT code's for one segregation energy each and any shift, and a finer k-mesh moved those by up to 0.02 eV. A longer search found no lower site for that energy. In eight more, with Li, Na, Cu, Br, Tl, Pb, Sc and Cd, r²SCAN in VASP came within 0.03 eV.", "limits": "This is one ordered interface at 0 K, with one dopant atom in each cell. It has no steps, dislocations, vacancies, clusters or second phases, which can dominate a real sample, and nothing tests whether so much of the dopant would dissolve.", "interface": "Calculated figures here are r²SCAN's, unless another method is named. The cell is a coherent (001) superlattice of 28 Å of Ge and 28 Å of GaAs, in the diamond and zinc-blende structures, at r²SCAN's lattice constant of Ge (a = 5.676 Å). The GaAs is stretched by 0.2% in the plane. Each interface has one plane of Ge and Ga in a chequered pattern, between a plane of Ge and one of As, which keeps it neutral. In r²SCAN the clean cell has a gap of only 0.23 eV on a k-mesh through Γ, so a small shift of the bands can move charge between the layers. The atoms and the period were relaxed in r²SCAN from the ideal lattice's sites. No other arrangement was tried, and there are no dislocations.", "definitions": "The segregation energy is that of the cell with O on the lowest site found at the interface, less that with it on the lowest found in one side's interior, both as an interstitial. It is negative where the dopant prefers the interface, which reaches from about 3.5 Å under the boundary to 3.6 Å over it. The boundary is the height at which Ge, below, meets GaAs. The energies in sites count from that lowest site at the interface. Every cell is neutral and has one dopant, so in an interior too the dopants form a sheet. Its carriers can pass to the other side, 1 to 2 nm away, so that reference isn't a bulk crystal's at a set Fermi level. The shift is the rise that the dopant gives to the bands of GaAs against those of Ge, from the electrostatic potential at each side's deep atoms, followed along its slope to the boundary. Only one of the cell's two interfaces is doped. An offset is the edge of GaAs less that of Ge. O was also tried in place of Ge, with DFT only where the potential put that near the lowest. Sites that replace different atoms are compared at the chemical potentials that the crystals Ge and GaAs set. It wasn't tried in place of Ga or As, where it may lie lower.", "warnings": ["Some of these results are doubtful; see the notes after them."], "dopant_density_in_1e14_per_cm2": 1.55, "segregation_energy_eV": {"from the interior of Ge": {"r2SCAN": -0.1, "HSE06": -0.11}, "from the interior of GaAs": {"r2SCAN": -0.56, "HSE06": -0.55}}, "band_offset_shift_eV": {"r2SCAN": 0.07, "HSE06": 0.08}, "lowest_site_at_the_interface": {"relaxed_in": "r2SCAN", "place": "the interface", "sort": "as an interstitial", "height_over_the_boundary_A": 0.0, "neighbours": "2 Ge at 1.75 to 1.81 Å"}, "partition_energy_eV": {"inside GaAs less inside Ge": {"r2SCAN": 0.46, "HSE06": 0.44}}, "band_offsets_eV": {"r2SCAN": {"clean": {"valence": -0.75, "conduction": -0.16}, "doped": {"valence": -0.68, "conduction": -0.09}}, "HSE06": {"clean": {"valence": -0.8, "conduction": -0.23}, "doped": {"valence": -0.72, "conduction": -0.15}}}, "at_a_lower_density_in_r2SCAN": {"dopant_density_in_1e14_per_cm2": 0.78, "segregation_energy_eV": {"from the interior of Ge": -0.07, "from the interior of GaAs": -0.55}, "band_offset_shift_eV": 0.03, "neighbours_at_the_interface": "2 Ge at 1.75 to 1.80 Å"}, "sites": [{"relaxed_in": "r2SCAN", "place": "the interior of Ge", "sort": "as an interstitial", "height_over_the_boundary_A": -16.9, "neighbours": "2 Ge at 1.77 to 1.78 Å", "counts_as_the_interface": false, "energy_eV": {"r2SCAN": 0.11}}, {"relaxed_in": "r2SCAN", "place": "the interior of Ge", "sort": "as an interstitial", "height_over_the_boundary_A": -14.2, "neighbours": "2 Ge at 1.77 to 1.78 Å", "counts_as_the_interface": false, "energy_eV": {"r2SCAN": 0.1, "HSE06": 0.11}}, {"relaxed_in": "r2SCAN", "place": "the interface", "sort": "as an interstitial", "height_over_the_boundary_A": -4.1, "neighbours": "2 Ge at 1.77 to 1.78 Å", "counts_as_the_interface": true, "energy_eV": {"r2SCAN": 0.1}, "band_offset_shift_eV": {"r2SCAN": -0.1}}, {"relaxed_in": "r2SCAN", "place": "the interface", "sort": "as an interstitial", "height_over_the_boundary_A": -1.3, "neighbours": "2 Ge at 1.75 to 1.78 Å", "counts_as_the_interface": true, "energy_eV": {"r2SCAN": 0.1}, "band_offset_shift_eV": {"r2SCAN": -0.12}}, {"relaxed_in": "r2SCAN", "place": "the interface", "sort": "as an interstitial", "height_over_the_boundary_A": 0.0, "neighbours": "2 Ge at 1.75 to 1.81 Å", "counts_as_the_interface": true, "energy_eV": {"r2SCAN": 0.0, "HSE06": 0.0}, "band_offset_shift_eV": {"r2SCAN": 0.07, "HSE06": 0.08}}, {"relaxed_in": "r2SCAN", "place": "the interface", "sort": "as an interstitial", "height_over_the_boundary_A": 0.1, "neighbours": "1 Ge at 1.76 Å and 1 Ga at 1.79 Å", "counts_as_the_interface": true, "energy_eV": {"r2SCAN": 0.03, "HSE06": 0.05}, "band_offset_shift_eV": {"r2SCAN": 0.15, "HSE06": 0.17}}, {"relaxed_in": "r2SCAN", "place": "the interior of GaAs", "sort": "as an interstitial", "height_over_the_boundary_A": 12.8, "neighbours": "1 As at 1.75 Å and 1 Ga at 1.82 Å", "counts_as_the_interface": false, "energy_eV": {"r2SCAN": 0.56}}, {"relaxed_in": "r2SCAN", "place": "the interior of GaAs", "sort": "as an interstitial", "height_over_the_boundary_A": 15.6, "neighbours": "1 As at 1.75 Å and 1 Ga at 1.82 Å", "counts_as_the_interface": false, "energy_eV": {"r2SCAN": 0.56, "HSE06": 0.55}}], "change_in_an_electrons_potential_energy": {"about": "In r²SCAN, with the dopant on that lowest site: the median over the other atoms in slices of 4 Å, against the deep atoms of Ge.", "height_over_the_boundary_A": [-25, -22, -18, -14, -10, -6, -2, 2, 6, 10, 14, 18, 22, 26, 28], "eV": [0.01, 0.01, 0.0, 0.0, 0.0, -0.01, -0.03, 0.05, 0.05, 0.04, 0.03, 0.03, 0.02, 0.02, 0.01]}, "structures": {"about": "Cartesian positions in Å, both relaxed in r²SCAN. The doped one has the lowest site at the interface, and began from PET-MAD's relaxed structure. Atoms count from 1.", "cell": [[8.0271, 0.0, 0.0], [0.0, 8.0271, 0.0], [0.0, 0.0, 56.6825]], "boundary_z": 27.61, "clean": ["Ge 1.981 0.001 0.694", "Ge 5.995 4.014 0.694", "Ge 6.045 0.001 0.694", "Ge 2.031 4.014 0.694", "Ge 2.006 2.007 2.114", "Ge 6.020 6.021 2.114", "Ge 2.006 6.021 2.114", "Ge 6.020 2.007 2.114", "Ge 4.013 2.020 3.535", "Ge -0.001 6.034 3.535", "Ge 4.013 6.009 3.535", "Ge -0.001 1.995 3.535", "Ge -0.001 0.001 4.963", "Ge 4.013 4.015 4.963", "Ge 4.013 0.001 4.942", "Ge -0.001 4.015 4.942", "Ge 2.011 0.001 6.373", "Ge 6.024 4.015 6.373", "Ge 6.015 0.001 6.373", "Ge 2.001 4.015 6.373", "Ge 2.006 2.008 7.792", "Ge 6.020 6.022 7.792", "Ge 2.006 6.022 7.792", "Ge 6.020 2.008 7.792", "Ge 4.013 2.010 9.212", "Ge -0.001 6.024 9.212", "Ge 4.013 6.020 9.212", "Ge -0.001 2.007 9.212", "Ge -0.001 0.002 10.633", "Ge 4.013 4.015 10.633", "Ge 4.013 0.002 10.630", "Ge -0.001 4.015 10.630", "Ge 2.006 0.002 12.051", "Ge 6.020 4.015 12.051", "Ge 6.019 0.002 12.051", "Ge 2.005 4.015 12.052", "Ge 2.006 2.009 13.471", "Ge 6.019 6.022 13.471", "Ge 2.006 6.022 13.471", "Ge 6.019 2.009 13.471", "Ge 4.013 2.008 14.891", "Ge -0.001 6.021 14.891", "Ge 4.013 6.023 14.891", "Ge -0.001 2.009 14.891", "Ge -0.001 0.002 16.309", "Ge 4.013 4.015 16.309", "Ge 4.013 0.002 16.312", "Ge -0.001 4.015 16.312", "Ge 2.004 0.002 17.730", "Ge 6.017 4.015 17.730", "Ge 6.021 0.002 17.730", "Ge 2.008 4.015 17.730", "Ge 2.006 2.008 19.150", "Ge 6.019 6.022 19.150", "Ge 2.006 6.022 19.150", "Ge 6.019 2.008 19.150", "Ge 4.013 2.003 20.569", "Ge -0.001 6.017 20.569", "Ge 4.013 6.026 20.569", "Ge -0.001 2.013 20.569", "Ge -0.001 0.001 21.979", "Ge 4.013 4.015 21.979", "Ge 4.012 0.001 22.000", "Ge -0.001 4.015 22.000", "Ge 1.993 0.001 23.407", "Ge 6.007 4.014 23.407", "Ge 6.032 0.001 23.407", "Ge 2.018 4.014 23.407", "Ge 2.006 2.007 24.828", "Ge 6.019 6.021 24.828", "Ge 2.006 6.021 24.828", "Ge 6.019 2.007 24.828", "Ge 4.012 2.032 26.247", "Ge -0.001 6.046 26.247", "Ge 4.012 5.996 26.247", "Ge -0.001 1.982 26.247", "Ga -0.001 0.000 27.627", "Ga 4.013 4.014 27.627", "Ge 4.013 0.000 27.606", "Ge -0.001 4.014 27.606", "As 2.015 0.000 29.082", "As 6.029 4.013 29.082", "As 6.010 0.000 29.082", "As 1.997 4.013 29.082", "Ga 2.006 2.007 30.497", "Ga 6.020 6.020 30.497", "Ga 2.006 6.020 30.497", "Ga 6.019 2.006 30.497", "As 4.013 2.020 31.912", "As -0.001 6.034 31.912", "As 4.013 6.005 31.911", "As -0.001 1.992 31.912", "Ga -0.001 -0.001 33.339", "Ga 4.013 4.013 33.339", "Ga 4.013 -0.001 33.315", "Ga -0.001 4.013 33.315", "As 2.012 -0.001 34.741", "As 6.025 4.013 34.741", "As 6.014 -0.001 34.741", "As 2.001 4.013 34.741", "Ga 2.006 2.006 36.155", "Ga 6.020 6.019 36.155", "Ga 2.006 6.019 36.155", "Ga 6.020 2.006 36.155", "As 4.013 2.007 37.570", "As -0.001 6.021 37.570", "As 4.013 6.017 37.570", "As -0.001 2.004 37.570", "Ga 0.000 -0.001 38.985", "Ga 4.013 4.012 38.985", "Ga 4.013 -0.001 38.982", "Ga 0.000 4.012 38.982", "As 2.007 -0.001 40.398", "As 6.020 4.012 40.398", "As 6.019 -0.001 40.398", "As 2.006 4.012 40.398", "Ga 2.007 2.005 41.812", "Ga 6.020 6.019 41.812", "Ga 2.007 6.019 41.812", "Ga 6.020 2.005 41.812", "As 4.013 2.005 43.226", "As 0.000 6.018 43.226", "As 4.013 6.019 43.226", "As 0.000 2.006 43.226", "Ga 0.000 -0.001 44.639", "Ga 4.013 4.012 44.639", "Ga 4.013 -0.002 44.641", "Ga 0.000 4.012 44.641", "As 2.005 -0.001 46.054", "As 6.019 4.012 46.054", "As 6.022 -0.001 46.054", "As 2.008 4.012 46.054", "Ga 2.007 2.005 47.468", "Ga 6.020 6.019 47.468", "Ga 2.007 6.019 47.468", "Ga 6.020 2.005 47.468", "As 4.013 2.000 48.882", "As 0.000 6.014 48.882", "As 4.013 6.025 48.882", "As 0.000 2.011 48.882", "Ga 0.000 -0.001 50.284", "Ga 4.013 4.013 50.284", "Ga 4.013 -0.001 50.309", "Ga 0.000 4.013 50.309", "As 1.992 -0.001 51.712", "As 6.006 4.013 51.712", "As 6.034 -0.001 51.712", "As 2.021 4.013 51.712", "Ga 2.006 2.006 53.127", "Ga 6.020 6.020 53.127", "Ga 2.006 6.020 53.127", "Ga 6.020 2.006 53.127", "As 4.013 1.998 54.542", "As 0.000 6.011 54.542", "As 4.013 6.029 54.542", "As 0.000 2.016 54.542", "Ga 0.000 0.000 55.997", "Ga 4.013 4.014 55.997", "Ge 4.013 0.000 56.018", "Ge 0.000 4.014 56.018"], "doped": ["Ge 1.980 -0.029 0.678", "Ge 5.993 3.985 0.678", "Ge 6.043 -0.029 0.678", "Ge 2.030 3.985 0.678", "Ge 2.005 1.980 2.095", "Ge 6.018 5.994 2.095", "Ge 2.005 5.994 2.095", "Ge 6.018 1.980 2.095", "Ge 4.011 1.998 3.512", "Ge -0.002 6.012 3.513", "Ge 4.011 5.987 3.513", "Ge -0.002 1.974 3.513", "Ge -0.002 -0.019 4.939", "Ge 4.011 3.995 4.938", "Ge 4.011 -0.018 4.917", "Ge -0.002 3.995 4.918", "Ge 2.010 -0.012 6.346", "Ge 6.023 4.001 6.345", "Ge 6.013 -0.012 6.346", "Ge 2.000 4.001 6.345", "Ge 2.005 1.996 7.763", "Ge 6.018 6.010 7.762", "Ge 2.005 6.010 7.762", "Ge 6.018 1.997 7.763", "Ge 4.011 2.005 9.180", "Ge -0.002 6.018 9.178", "Ge 4.011 6.014 9.180", "Ge -0.002 2.001 9.180", "Ge -0.002 -0.002 10.597", "Ge 4.011 4.012 10.599", "Ge 4.012 -0.002 10.596", "Ge -0.002 4.013 10.594", "Ge 2.004 0.005 12.014", "Ge 6.020 4.019 12.014", "Ge 6.019 0.005 12.014", "Ge 2.003 4.019 12.014", "Ge 2.003 2.014 13.430", "Ge 6.019 6.028 13.432", "Ge 2.004 6.028 13.432", "Ge 6.021 2.014 13.430", "Ge 4.012 2.021 14.843", "Ge -0.002 6.034 14.852", "Ge 4.012 6.037 14.848", "Ge -0.002 2.020 14.851", "Ge -0.001 0.016 16.269", "Ge 4.012 4.029 16.259", "Ge 4.012 0.021 16.264", "Ge -0.001 4.028 16.270", "Ge 2.008 0.026 17.684", "Ge 6.013 4.035 17.681", "Ge 6.017 0.026 17.684", "Ge 2.012 4.035 17.681", "Ge 2.009 2.035 19.104", "Ge 6.010 6.045 19.095", "Ge 2.016 6.045 19.094", "Ge 6.016 2.035 19.104", "Ge 4.012 2.028 20.530", "Ge -0.001 6.060 20.489", "Ge 4.012 6.048 20.529", "Ge -0.001 2.058 20.515", "Ge -0.001 0.036 21.901", "Ge 4.013 4.038 21.944", "Ge 4.013 0.024 21.960", "Ge 0.000 4.079 21.926", "Ge 1.976 0.033 23.344", "Ge 6.028 4.051 23.352", "Ge 6.050 0.034 23.344", "Ge 1.999 4.050 23.353", "Ge 1.965 2.035 24.764", "Ge 6.049 6.065 24.777", "Ge 1.977 6.065 24.777", "Ge 6.061 2.037 24.762", "Ge 4.014 2.431 26.033", "Ge -0.001 6.028 26.235", "Ge 4.013 6.214 26.144", "Ge -0.001 1.955 26.253", "Ga -0.001 -0.051 27.645", "Ga 4.013 4.281 27.566", "Ge 4.015 -0.196 27.917", "Ge -0.001 3.990 27.602", "As 1.936 -0.177 29.210", "As 6.006 3.942 29.049", "As 6.092 -0.179 29.212", "As 2.020 3.942 29.048", "Ga 2.023 1.919 30.481", "Ga 6.067 5.846 30.588", "Ga 1.961 5.847 30.587", "Ga 6.003 1.919 30.481", "As 4.013 1.931 31.918", "As 0.001 5.885 32.025", "As 4.014 5.893 31.943", "As 0.000 1.919 31.899", "Ga 0.000 -0.076 33.345", "Ga 4.013 3.908 33.370", "Ga 4.013 -0.095 33.323", "Ga 0.000 3.871 33.391", "As 2.012 -0.088 34.753", "As 6.015 3.903 34.786", "As 6.015 -0.088 34.753", "As 2.012 3.902 34.786", "Ga 2.014 1.901 36.192", "Ga 6.021 5.931 36.169", "Ga 2.006 5.931 36.169", "Ga 6.013 1.902 36.191", "As 4.014 1.911 37.607", "As 0.000 5.936 37.584", "As 4.013 5.935 37.584", "As 0.000 1.912 37.593", "Ga 0.000 -0.089 39.006", "Ga 4.013 3.931 39.001", "Ga 4.013 -0.094 39.011", "Ga 0.000 3.928 38.996", "As 2.005 -0.084 40.419", "As 6.021 3.935 40.411", "As 6.021 -0.084 40.419", "As 2.005 3.935 40.411", "Ga 2.006 1.930 41.824", "Ga 6.021 5.940 41.828", "Ga 2.005 5.940 41.828", "Ga 6.020 1.930 41.824", "As 4.013 1.935 43.236", "As 0.000 5.946 43.241", "As 4.013 5.948 43.238", "As -0.001 1.936 43.236", "Ga -0.001 -0.069 44.647", "Ga 4.013 3.943 44.648", "Ga 4.013 -0.069 44.649", "Ga -0.001 3.942 44.652", "As 2.005 -0.063 46.060", "As 6.018 3.950 46.061", "As 6.021 -0.063 46.060", "As 2.008 3.950 46.061", "Ga 2.006 1.945 47.472", "Ga 6.019 5.959 47.471", "Ga 2.006 5.959 47.471", "Ga 6.019 1.945 47.472", "As 4.012 1.947 48.884", "As -0.001 5.961 48.883", "As 4.012 5.972 48.883", "As -0.001 1.958 48.884", "Ga -0.001 -0.053 50.282", "Ga 4.012 3.961 50.282", "Ga 4.012 -0.053 50.307", "Ga -0.001 3.961 50.307", "As 1.991 -0.046 51.708", "As 6.005 3.968 51.707", "As 6.033 -0.046 51.708", "As 2.020 3.968 51.707", "Ga 2.005 1.963 53.119", "Ga 6.019 5.977 53.119", "Ga 2.005 5.977 53.119", "Ga 6.019 1.963 53.119", "As 4.012 1.961 54.531", "As -0.002 5.974 54.531", "As 4.012 5.993 54.531", "As -0.002 1.980 54.531", "Ga -0.002 -0.034 55.983", "Ga 4.012 3.979 55.983", "Ge 4.012 -0.034 56.004", "Ge -0.002 3.979 56.004", "O 4.022 1.528 27.597"]}, "notes_on_the_results": {"warnings": ["In r²SCAN a site at the interface is only 0.10 eV over the interface's lowest and gives a shift of −0.10 eV, so the shift hangs on which is taken.", "In r²SCAN a site at the interface is only 0.10 eV over the interface's lowest and gives a shift of −0.12 eV, so the shift hangs on which is taken.", "The lowest site is interstitial or distorted, so its shift may be mostly its own dipole's, which a like site that points the other way would reverse."]}, "run_times": ["r²SCAN relaxation in our DFT code, 39 runs (160 to 161 atoms): 316 to 1,869 s each on 16 vCPUs (AMD EPYC, Intel Xeon).", "search of the dopant's sites with the learned potential PET-MAD (160 atoms): 388 s on 16 vCPUs (AMD EPYC).", "r²SCAN single point in our DFT code, 11 runs (2 to 161 atoms): 6 to 191 s each on 16 vCPUs (AMD EPYC).", "r²SCAN single point in our DFT code, 9 runs (160 to 161 atoms): 558 to 754 s each on 32 vCPUs (AMD EPYC).", "HSE06 single point in our DFT code, 10 runs (160 to 161 atoms): 137 to 218 s each on 32 vCPUs (AMD EPYC).", "r²SCAN relaxation in our DFT code, 4 runs (320 to 321 atoms): 435 to 902 s each on 32 vCPUs (AMD EPYC).", "r²SCAN single point in our DFT code, 4 runs (320 to 321 atoms): 806 to 1,115 s each on 60 vCPUs (Intel Xeon).", "r²SCAN band edges of a bulk crystal in our DFT code, 4 runs (2 atoms): 4 to 8 s each on 16 vCPUs (AMD EPYC).", "HSE06 band edges of a bulk crystal in our DFT code, 2 runs (2 atoms): 6 to 7 s each on 16 vCPUs (AMD EPYC)."]}